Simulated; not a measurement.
{"formula": "Ti3MoMn2", "space_group": "P4/mmm", "property": "relaxed structure and formation energy", "method": {"name": "r²SCAN", "program": "dft", "known_error": "On magnetic metals in our tests, it missed measured formation enthalpies by 0.08 eV per atom and volumes by 2% on average. Its competing phases and elements may have used any of our builds. Put on one zero, their energies agreed within 0.13 meV per atom in nine of ten, but about one magnetic run in fifty ended in another state."}, "notes": ["A learned potential took the relaxation's first steps, and DFT finished it. No distortion of lower symmetry was looked for, except any that an order of spins or orbitals brings, so the crystal may be unstable against one.", "The hull is built from a list of measured and predicted phases of these elements, in the same method. Most of those were relaxed by a learned potential and then loosely by DFT, which in a few left the potential's cell as it was.", "In our tests the cohesive energies of 22 transition metals missed by 0.4 eV per atom on average, and a compound carries its elements' errors in proportion.", "The states at the Fermi level are averaged over about 0.1 eV.", "A label such as Ti1 counts that element's sites, in the structure's order.", "The formation energy is relative to ω-Ti (lower in r²SCAN than its usual form), bcc Mo and antiferromagnetic δ-Mn (lower in r²SCAN than its usual form).", "Our list of phases has no other structure of this formula, so none was compared.", "r²SCAN can give a metal moments that are too large, or that the real one lacks, and can choose the wrong order.", "r²SCAN's large moments on Mn made several metals' volumes over 5% too large in our tests."], "values": {"formation_energy_eV_per_atom": -0.097, "energy_above_hull_meV_per_atom": 24, "cohesive_energy_eV_per_atom": 4.45, "band_gap_eV": 0.0, "states_at_fermi_level_per_eV_per_atom": 1.15, "unenhanced_sommerfeld_coefficient_mJ_per_K2_per_mol_of_atoms": 2.7, "density_g_per_cm3": 6.27, "volume_Å3_per_atom": 15.43, "magnetic_order": "antiferromagnetic", "kind_of_order_is_decided_in_this_method": true, "net_moment_μB_per_formula_unit": 0.0, "dimensions_of_bonding": 3, "is_polar": false, "nearest_neighbours_Å": {"Ti–Mn": 2.67, "Ti–Mo": 2.7}, "neighbours": {"Ti1": "8 Mn at 2.67 Å and 6 Ti (2 at 3.06 and 4 at 3.19 Å)", "Ti2": "4 Mo at 2.70 Å, 4 Mn at 2.78 Å and 6 Ti (1 at 2.97, 1 at 3.06 and 4 at 3.19 Å)", "Mo": "8 Ti at 2.70 Å, 2 Mn at 3.12 Å and 4 Mo at 3.19 Å", "Mn": "8 Ti (4 at 2.67 and 4 at 2.78 Å), 5 Mn (1 at 2.86 and 4 at 3.19 Å) and 1 Mo at 3.12 Å"}, "lowest_mixture_of_other_formulas": [{"formula": "TiMn", "space_group": "Pm-3m", "share_of_atoms": 0.667, "formation_energy_eV_per_atom": -0.124, "structure_is_by_analogy": true}, {"formula": "Ti3Mo2", "space_group": "R-3m", "share_of_atoms": 0.208, "formation_energy_eV_per_atom": -0.101, "structure_is_by_analogy": true}, {"formula": "TiMo2", "space_group": "I4/mmm", "share_of_atoms": 0.125, "formation_energy_eV_per_atom": -0.147, "structure_is_from": "OQMD"}], "energy_above_that_mixture_meV_per_atom": 24}, "structure": {"cell": {"a": 3.191, "c": 9.091}, "sites": [["Ti", "1a", 0, 0, 0], ["Ti", "2g", 0, 0, 0.3365], ["Mo", "1d", 0.5, 0.5, 0.5], ["Mn", "2h", 0.5, 0.5, 0.1573]], "relaxed_in": "r²SCAN", "before_relaxation": {"source": "a calculated one from the Alexandria database", "space_group": "P4/mmm", "cell": {"a": 3.001, "c": 9.413}, "sites": [["Ti", "1a", 0, 0, 0], ["Ti", "2g", 0, 0, 0.3115], ["Mo", "1d", 0.5, 0.5, 0.5], ["Mn", "2h", 0.5, 0.5, 0.1609]]}}, "run_times": {"relaxation_and_ground_state": ["The learned potential PET-OMat, first guess at the structure, which DFT may not use (6 atoms): 8 s on 4 vCPUs (AMD EPYC).", "r²SCAN single point, 2 runs (6 atoms, spin-polarised): 33 s (128 k-points) and 35 s (384 k-points, light settings) on 4 vCPUs (Intel Xeon).", "r²SCAN relaxation, 4 runs (spin-polarised): from 6 s (6 atoms, 392 k-points, 4 steps) to 58 s (12 atoms, 196 k-points, 10 steps) on 16 vCPUs, summing to 1.8 min.", "r²SCAN single point, 15 runs (spin-polarised): from 16 s (6 atoms, 384 k-points, light settings) to 45 s (12 atoms, 192 k-points, light settings) on 4 vCPUs (Intel Xeon), summing to 8.0 min.", "r²SCAN single point (12 atoms, 484 k-points, spin-polarised): 25 s on 16 vCPUs (Intel Xeon).", "r²SCAN single point with band energies (12 atoms, 484 k-points, bands at 151 k-points, spin-polarised): 36 s on 16 vCPUs (Intel Xeon).", "Together these used 81 vCPU-minutes."]}}